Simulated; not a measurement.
{"formula": "PbBiPuO6", "space_group": "P-31c", "property": "magnetic ordering temperature, exchange couplings and magnons", "method": {"name": "r²SCAN+U (U = 1 eV on Pu) fit to collinear orders' energies, with a classical Monte Carlo", "program": "The DFT code and UppASD 6.0.2", "known_error": "Our tests had too few crystals with such spins to give its error."}, "notes": ["The couplings are from the energies of collinear orders, with the relaxed crystal held. 10 runs were made, in cells of up to 36 atoms. The k-meshes have 16 to 48 points.", "The Curie–Weiss temperature is much rougher than an ordering temperature, and can have the wrong sign where couplings compete.", "With the same couplings, quantum spins S would have mean-field and Curie–Weiss temperatures (S + 1)/S times as large as these classical ones.", "With a U the couplings and magnons may still be too strong. Classical spins order too low, which can hide that in the temperature.", "The remaining notes are on the crystal's structure and ground state.", "With spin–orbit coupling a gap in r²SCAN+U is usually too narrow, so it needn't be nearer the real one than the gap without.", "r²SCAN+U can choose the wrong magnetic order, or give one to a crystal that really has none."], "caution": "Some of these results are doubtful; see the notes after them.", "structure": {"cell": {"a": 5.89, "c": 9.848}, "sites": [["Pb", "2b", 0, 0, 0], ["Bi", "2c", "1/3", "2/3", 0.25], ["Pu", "2d", "2/3", "1/3", 0.25], ["O", "12i", 0.042, 0.3852, 0.6385]], "relaxed_in": "r²SCAN+U (U = 1 eV on Pu)", "starting_structure": "a calculated one from the Alexandria database"}, "values": {"neel_temperature_K": null}, "ground_state": {"method": "r²SCAN+U", "program": "dft", "energy_above_hull_meV_per_atom": 178, "magnetic_order": "antiferromagnetic"}, "notes_on_the_results": {"notes": ["Because of the f moments of Pu, none of the figures below is given as a value.", "They are fitted to E = −Σ J e·e over pairs of unit vectors, so a positive J favours parallel spins. There are 3 couplings, out to 8.4 Å, which take in those of longer bonds. The fit misses the energies by 0.01 meV per spin, where those energies span 2.7 meV per spin. The spins are Pu 1.0 μB, as their shares of the net moment when all are parallel. Spin–orbit coupling is left out, and the functional describes the f moments of Pu badly, so what follows may be far from the truth.", "The chief couplings in meV, each with the first atom's number of such neighbours and how their spins lie: Pu–Pu −0.32 (6 at 5.89 Å, 67% opposed), −0.02 (6 at 5.98 Å, 33% opposed), −0.22 (6 at 8.40 Å, opposed).", "All of one atom's couplings add up to: Pu +1.92 meV. In such a sum each counts as positive where it favours this order. In the model, parallel spins lie 2.7 meV per spin above this order, with the structure held.", "In the model this order is stable against every small turn, so no spiral, canting or other order lies lower.", "In a classical Monte Carlo (UppASD) it orders at 5.0 K, against 7.4 K in mean field. The Curie–Weiss temperature is −13 K for these classical spins.", "Magnons, by UppASD's linear spin-wave theory without anisotropy: their band is 5.2 meV wide, and long waves travel at 4.0 km/s in the fastest direction and 2.1 in the slowest.", "The remaining notes are on the crystal's structure and ground state.", "The ground state's moments on plutonium are the spins alone, without the orbital moments that spin–orbit coupling brings. The real moments on plutonium, and their order, may be quite different, or they may vanish.", "The ground state's band edges weren't searched for again with spin–orbit coupling, so its gap with that may be too wide."]}, "run_times": {"this_property": ["r²SCAN+U single point, 8 runs (36 atoms, spin-polarised): from 19 s to 31 s (both of those: 16 k-points) on 16 vCPUs (AMD EPYC), summing to 3.3 min.", "r²SCAN+U single point, 2 runs (18 atoms, 48 k-points, spin-polarised): 41 to 64 s each on 4 vCPUs (AMD EPYC).", "UppASD, classical Heisenberg Monte Carlo temperature scan with the model's ground state and spin waves (4 spins and 36 couplings per cell, supercells of some thousands of spins): 24 s on 16 vCPUs (AMD EPYC).", "Together these used 66 vCPU-minutes."]}}